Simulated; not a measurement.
{"formula": "Ti2WGe2", "space_group": "P4/mbm", "property": "orbital make-up of the electronic states", "method": {"name": "r²SCAN, with Löwdin's projections of the states", "program": "our DFT code", "known_error": "In our tests on 61 crystals, our DFT code and VASP agreed within 0.05 eV on a centre and 1 point on a share nine times in ten, but another choice of orbitals often changes a share by 10 to 60% of itself, and typically moves a centre by 0.1 eV, or by 0.3 for an early metal's d and 0.7 for a metal's p."}, "notes": ["Our DFT code projects the states on free atoms' orbitals, made orthogonal by Löwdin's method, and our own script averages over energy, so counts and shares are approximate.", "A shell's centre is the mean energy of the middle 80% of its filled states, over all its element's atoms, and its marks are the means around their 10% and 90% points. Its count includes its share of the bonds, so a formally empty shell has one too.", "Energies are from the Fermi level, and states are counted down to −17 eV. A shell may have gaps between its marks, so its centre is a mean and needn't be a level. Weight in a distant band can pull a mark far out, and the centre too.", "Densities of states are of both spins, and are converged to about 5%, except beside narrow peaks and in dips. Those at the Fermi level are averaged over about 0.1 eV, so beside a steep edge they take in its tail.", "The rest of the states lies in shells that aren't named, such as most elements' outer s, or in no orbital, as between the atoms. Most metals' empty p shells aren't projected on, so their neighbours' counts and shares take in part of that weight.", "These states are calculated without spin–orbit coupling, which would split W 5d."], "values": {"filled_shells": {"Ti 3d": {"electrons_per_atom": 3.0, "centre_eV": -2.25, "lower_mark_eV": -5.7, "upper_mark_eV": -0.6}, "W 5d": {"electrons_per_atom": 5.1, "centre_eV": -2.34, "lower_mark_eV": -5.4, "upper_mark_eV": -0.8}, "Ge 4s": {"electrons_per_atom": 1.3, "centre_eV": -9.95, "lower_mark_eV": -11.8, "upper_mark_eV": -6.2}, "Ge 4p": {"electrons_per_atom": 3.0, "centre_eV": -4.02, "lower_mark_eV": -7.2, "upper_mark_eV": -2.0}}, "states_at_the_fermi_level_per_eV_per_atom": 0.31, "mean_states_per_eV_per_atom_in_ranges_from_the_fermi_level": {"−1.5 to 0 eV": 0.52, "−0.3 to 0 eV": 0.31, "0 to 0.3 eV": 0.47, "0 to 1.5 eV": 0.71}, "shares_at_the_fermi_level_percent": {"Ti 3d": 58, "W 5d": 30, "Ge 4p": 8, "Ge 4s": 1, "the rest": 4}, "states_at_the_fermi_level_per_eV_per_atom_of_its_element": {"Ti 3d": 0.45, "W 5d": 0.46, "Ge 4s": 0.004, "Ge 4p": 0.064}}, "structure": {"cell": {"a": 6.638, "c": 3.511}, "sites": [["Ti", "4g", 0.171, 0.671, 0], ["W", "2b", 0, 0, 0.5], ["Ge", "4h", 0.3676, 0.8676, 0.5]], "relaxed_in": "r²SCAN", "starting_structure": "a calculated one from the Alexandria database"}, "ground_state": {"method": "r²SCAN", "program": "our DFT code", "energy_above_hull_meV_per_atom": 30, "magnetic_order": "none"}, "notes_on_the_results": {"notes": ["Within 1.5 eV of the Fermi level the density of states, per eV and atom and averaged over about 0.1 eV, is highest (0.96) at +1.00 eV. Within 1.5 eV of the Fermi level it is lowest (0.27) at −0.05 eV."]}, "run_times": {"this_property": ["Our DFT code, r²SCAN single point with density of states (10 atoms, 360 k-points, 1,900-point k-mesh for the density of states): 19 s on 16 vCPUs (AMD EPYC)."]}}